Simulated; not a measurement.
{"formula": "RbHgRuBr6", "space_group": "P312", "property": "magnetic ground state among collinear orders", "method": {"name": "r²SCAN+rVV10", "program": "dft", "known_error": "On insulators without a U in our tests, it told rightly whether a magnet has a net moment or is an antiferromagnet in 124 of 135, missed measured ordered moments by 0.4 μB on average, and gave an order to 9 of 22 that really have none. Its competing phases and elements may have used any of our builds. Put on one zero, their energies agreed within 0.13 meV per atom in nine of ten, but about one magnetic run in fifty ended in another state."}, "notes": ["The moments are spins alone, and a site's is that within a sphere whose radius is about 0.4 of its atom's shortest bond. That holds only a third to three quarters of a 4d or 5d ion's spin.", "The values with spin–orbit coupling rest on a further run, with no atom moved and the spins started along c. All the others leave it out.", "Without a U, the gap in r²SCAN+rVV10 of a compound with moments on an open d shell can be several times too narrow.", "The magnetic orders were compared without spin–orbit coupling, which is strong on Ru, and can change which is lowest."], "caution": "Some of these results are doubtful; see the notes after them.", "structure": {"cell": {"a": 6.952, "c": 7.371}, "sites": [["Rb", "1a", 0, 0, 0], ["Hg", "1d", "1/3", "2/3", 0.5], ["Ru", "1f", "2/3", "1/3", 0.5], ["Br", "6l", 0.3757, 0.0345, 0.3044]], "relaxed_in": "r²SCAN+rVV10", "starting_structure": "a calculated one from the Alexandria database"}, "values": {"magnetic_order": "antiferromagnetic", "kind_of_order_is_decided_in_this_method": true, "net_moment_μB_per_formula_unit": 0.0, "site_moments_μB": {"Ru": [0.75, -0.75]}, "with_spin_orbit": {"sizes_of_spin_moments_μB": {"Ru": 0.73}}, "without_it_on_the_same_k_points": {"sizes_of_spin_moments_μB": {"Ru": 0.75}}, "list_of_orders": [{"order": "the ground state's order (spins opposed in 2/3 of the Ru–Ru pairs at 6.95 Å and all at 7.37 Å)", "energy_meV_per_magnetic_atom": -2.1}, {"order": "spins opposed in 2/3 of the Ru–Ru pairs at 6.95 Å and none at 7.37 Å", "energy_meV_per_magnetic_atom": -1.4}, {"order": "spins opposed in none of the Ru–Ru pairs at 6.95 Å and all at 7.37 Å", "energy_meV_per_magnetic_atom": -0.7}, {"order": "parallel spins", "energy_meV_per_magnetic_atom": 0}]}, "ground_state": {"method": "r²SCAN+rVV10", "program": "dft", "energy_above_hull_meV_per_atom": 65}, "notes_on_the_results": {"notes": ["By their coarse meshes of k-points, the list's energies can be several meV off.", "Spins are opposed in 2/3 of the Ru–Ru pairs at 6.95 Å and in all at 7.37 Å. The spins form alternating (101) layers, 4.7 Å apart. With its spins parallel, the net moment is 1.00 μB per formula unit, which counts the spin outside the spheres too.", "This is the lowest state found from five collinear starts. The list's distances and energies, per Ru, are from rougher runs with fewer k-points, on the structure relaxed from parallel spins. With the full k-points, and relaxed only where that promised a gain, this state lies 2.0 meV per Ru below parallel spins. Relaxing this order promised next to no gain, so its structure is the one to which the parallel start relaxed. The list leaves out the state without moments, which lies at +239. In the list, the state at 0 is a metal."]}}